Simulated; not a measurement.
{"material": "Cmcm NbB(111) on C2/m Hf₂Te(001)", "family": "joints between two conductors", "design": {"substrate": "Hf2Te", "film": "NbB", "fit": 1}, "method": "One abrupt interface between two stoichiometric slabs in vacuum, at 0 K, with the film strained to the substrate. Indices are on the axes of each space group's standard setting. Each crystal was relaxed beforehand in r²SCAN+rVV10 in VASP. The learned potential PET-MAD ranked its faces and endings, and with D3 chose the arrangement, and but for magnetic metals and some other magnets set the film's thinning and inner displacements and each slab's far face, which DFT holds as they are. r²SCAN+rVV10 in our DFT code (PAW, 480 eV, dipole correction) relaxed up to 6 Å on each side of the interface, and the same atoms of each slab alone, for up to three pairs of endings. The values are those of the pair with the highest work of separation less the cost of its two cuts, which is the potential's less what the bare slabs gain in DFT.", "check_against_measurements": {"summary": "The works were compared with published values for 30 pairs. The 6 pairs of solid elements, whose values rest on estimated surface energies, were 0.27 J/m² off (root mean square), but the 24 of a metal on a carbide, nitride or boride, mostly measured as liquid drops and then raised by 28% (the median by which the solid metals' calculated surface energies exceed their liquids' measured surface tensions), were 1.3 J/m² too high on average, and their differences hardly beat predicting none (1.15 against 1.26 J/m²). The work functions of 41 faces, nearly all of elements, were 0.31 eV off, and 0.11 eV too low on average. Works between other compounds, and the distance, are unchecked. About a fifth of the library was added after this comparison: most of its magnets, ordered alloys and semimetals, every crystal of over 24 atoms, and those with Pr, Nd or a noble gas.", "properties": {"work of separation": {"bar": "missed, with an error in a change of 1.18 J/m², against a bar of 0.45 and 1.44 for predicting no change", "least_change_taken_as_resolved": "1.45 J/m²"}, "contact potential": {"bar": "missed, with an error in a change of 0.41 eV, against a bar of 0.30 and 0.82 for predicting no change", "least_change_taken_as_resolved": "0.45 eV"}}}, "warnings": ["Nothing tests how far the two crystals would react in time, or whether this interface could be grown. Other faces, endings or oxygen contents can give very different values."], "substrate": {"formula": "Hf2Te", "space_group": "C2/m", "lattice_lengths_A": [15.157, 3.735, 10.036], "face": "(001)", "cells_in_the_ending": 1, "outer_planes_before_relaxing": "HfTe, Te at 0.7 Å, Hf at 2.2 Å, Hf at 2.6 Å", "on_the_relaxed_bare_face": "each element's outermost atom lies at a depth of 0.0 Å for Te and 0.4 Å for Hf", "bare_work_function_eV": 3.45}, "film": {"formula": "NbB", "space_group": "Cmcm", "lattice_lengths_A": [3.292, 8.725, 3.164], "face": "(111)", "cells_in_the_ending": 1, "outer_planes_before_relaxing": "NbB, NbB at 0.7 Å, NbB at 2.3 Å, NbB at 3.0 Å", "on_the_relaxed_bare_face": "each element's outermost atom lies at a depth of 0.0 Å for B and 0.1 Å for Nb", "note": "The lattice lengths are the unstrained crystal's, and the bare levels the strained film's.", "bare_work_function_eV": 4.27}, "fit": "4 cells of NbB(111) on 3 of Hf₂Te(001), with [31-4] along [1-30], in 84.9 Å² and 168 atoms; the film is strained by +3.9% and −0.8% in the plane and −0.6% along its normal", "values": {"work_of_separation_J_per_m2": 2.29, "shortest_distance_across_A": 2.27, "contact_potential_eV": 0.82}, "standard_errors": {}, "definitions": {"work_of_separation_J_per_m2": "The energy to part the interface into two relaxed slabs, with the film still strained.", "shortest_distance_across_A": "The shortest distance between an atom of the substrate and one of the film.", "contact_potential_eV": "The film's work function less the substrate's, on the bare faces that join."}, "search": ["the learned potential PET-MAD, with D3's dispersion, relaxed 32 placings, and has a work of separation of 2.68 J/m² for this one", "Hf₂Te ends, before relaxing and in one cell of its face, in HfTe, Te at 0.7 Å, Hf at 2.2 Å, Hf at 2.6 Å", "NbB ends, before relaxing and in one cell of its face, in NbB, NbB at 0.7 Å, NbB at 2.3 Å, NbB at 3.0 Å"], "other_endings": [], "bonding": "shortest distance across 2.27 Å (B–Hf, the film's atom first); contacts within 1.17 times their covalent radii and 0.7 Å of both atoms' shortest: B–Hf 5.9 per nm² at 2.27–3.01 Å, Nb–Te 8.2 per nm² at 2.76–3.35 Å, Nb–Hf 3.5 per nm² at 2.88–3.09 Å", "structure": {"cell_A": [[-5.602, -7.578, 0.0], [5.602, -7.578, 0.0], [0.0, 0.0, 44.8]], "symbols": "Hf Te Te Hf Hf Hf Hf Hf Hf Te Te Hf Hf Te Te Hf Hf Hf Hf Hf Hf Te Te Hf Hf Te Te Hf Hf Hf Hf Hf Hf Te Te Hf Hf Te Te Hf Hf Hf Hf Hf Hf Te Te Hf Hf Te Te Hf Hf Hf Hf Hf Hf Te Te Hf Hf Te Te Hf Hf Hf Hf Hf Hf Te Te Hf B Nb Nb B B Nb Nb B B Nb Nb B B Nb Nb B B Nb Nb B B Nb Nb B B Nb Nb B B Nb Nb B B Nb Nb B B Nb Nb B B Nb Nb B B Nb Nb B B Nb Nb B B Nb Nb B B Nb Nb B B Nb Nb B B Nb Nb B B Nb Nb B B Nb Nb B B Nb Nb B B Nb Nb B B Nb Nb B B Nb Nb B B Nb Nb B", "substrate_atoms": 72, "positions_from_the_learned_potential_A": [[-0.0, -3.4, 7.17], [-1.87, -5.52, 6.78], [3.74, -8.82, 7.46], [0.0, -6.25, 8.99], [-1.87, -3.77, 9.44], [0.0, -1.32, 9.79], [-1.87, -6.35, 11.35], [-0.0, -3.9, 11.75], [3.73, -9.04, 12.16], [-0.0, -6.42, 13.61], [0.0, -2.1, 14.3], [-1.87, -4.31, 14.32], [0.0, -3.41, 16.87], [-1.87, -5.63, 16.89], [3.73, -8.89, 17.58], [-0.0, -6.27, 19.04], [-1.87, -3.83, 19.44], [0.0, -1.38, 19.84], [-1.89, -6.33, 21.41], [0.06, -3.94, 21.77], [3.78, -8.99, 22.09], [-0.19, -6.5, 23.82], [0.14, -2.03, 24.11], [-1.79, -4.1, 24.34], [-1.87, -10.98, 7.17], [1.87, -5.52, 6.78], [-3.73, -8.82, 7.46], [3.73, -6.25, 8.99], [1.87, -3.77, 9.44], [-1.87, -8.9, 9.79], [1.87, -6.35, 11.35], [-1.87, -11.48, 11.75], [-3.73, -9.04, 12.16], [3.73, -6.42, 13.61], [-1.87, -9.68, 14.3], [1.87, -4.31, 14.32], [-1.87, -10.99, 16.87], [1.87, -5.63, 16.89], [-3.73, -8.89, 17.58], [3.73, -6.27, 19.04], [1.87, -3.83, 19.44], [-1.87, -8.95, 19.84], [1.81, -6.4, 21.47], [-1.89, -11.53, 21.78], [-3.69, -8.92, 22.08], [3.82, -6.46, 23.67], [-2.04, -9.83, 24.29], [1.79, -4.66, 24.61], [1.87, -10.98, 7.17], [0.0, -13.09, 6.78], [0.0, -8.82, 7.46], [-3.73, -6.25, 8.99], [-0.0, -11.35, 9.44], [1.87, -8.9, 9.79], [0.0, -13.93, 11.35], [1.87, -11.48, 11.75], [0.0, -9.04, 12.16], [-3.73, -6.42, 13.61], [1.87, -9.68, 14.3], [0.0, -11.89, 14.32], [1.87, -10.99, 16.87], [0.0, -13.21, 16.89], [0.0, -8.89, 17.58], [-3.73, -6.27, 19.04], [0.0, -11.41, 19.44], [1.87, -8.95, 19.84], [0.06, -13.93, 21.41], [1.84, -11.45, 21.78], [-0.09, -9.0, 22.15], [-3.7, -6.29, 23.79], [1.87, -9.49, 24.13], [0.06, -11.74, 24.53], [0.91, -7.41, 38.02], [1.37, -11.56, 37.91], [2.8, -8.86, 37.43], [0.4, -9.09, 37.39], [3.32, -7.04, 35.95], [0.93, -7.28, 35.72], [0.98, -10.34, 35.32], [2.79, -8.7, 35.1], [1.52, -8.52, 33.75], [3.34, -6.86, 33.55], [3.38, -9.92, 33.1], [1.0, -10.16, 32.9], [3.92, -8.09, 31.56], [1.54, -8.32, 31.36], [1.58, -11.37, 30.91], [3.39, -9.72, 30.72], [2.12, -9.54, 29.35], [3.92, -7.9, 29.15], [1.2, -7.16, 28.7], [1.59, -11.2, 28.52], [-1.13, -1.54, 27.17], [2.1, -9.41, 26.92], [-0.65, -8.64, 26.5], [1.29, -6.91, 26.39], [-1.89, -3.62, 38.02], [-1.43, -7.77, 37.91], [-0.0, -5.07, 37.43], [-2.4, -5.31, 37.39], [0.52, -3.25, 35.95], [-1.87, -3.49, 35.72], [-1.82, -6.55, 35.32], [-0.01, -4.91, 35.1], [-1.28, -4.73, 33.75], [0.53, -3.08, 33.55], [0.58, -6.13, 33.1], [-1.8, -6.37, 32.9], [1.12, -4.3, 31.56], [-1.27, -4.53, 31.36], [-1.2, -7.58, 30.9], [0.6, -5.95, 30.7], [-0.67, -5.76, 29.32], [1.14, -4.12, 29.16], [-1.63, -3.4, 28.77], [-1.19, -7.43, 28.49], [1.73, -5.3, 27.09], [-0.65, -5.62, 26.87], [-3.45, -4.96, 26.62], [-1.61, -3.26, 26.54], [-3.29, -9.31, 38.02], [2.77, -5.88, 37.91], [-1.4, -10.76, 37.43], [1.8, -3.41, 37.39], [-0.88, -8.93, 35.95], [-3.27, -9.17, 35.72], [2.38, -4.66, 35.32], [-1.41, -10.59, 35.1], [-2.68, -10.41, 33.75], [-0.87, -8.76, 33.55], [-0.82, -11.81, 33.1], [2.4, -4.47, 32.9], [-0.28, -9.98, 31.56], [-2.67, -10.22, 31.36], [2.98, -5.69, 30.91], [-0.81, -11.61, 30.72], [-2.08, -11.43, 29.36], [-0.26, -9.79, 29.11], [-3.02, -9.07, 28.79], [3.0, -5.5, 28.51], [0.33, -11.08, 27.1], [-2.09, -11.23, 26.95], [0.7, -2.91, 26.63], [-3.04, -8.87, 26.56], [-0.49, -13.1, 38.02], [-0.03, -2.09, 37.91], [-4.2, -6.97, 37.43], [4.6, -7.2, 37.39], [-3.68, -5.14, 35.95], [-0.47, -12.96, 35.72], [-0.42, -0.87, 35.32], [-4.21, -6.8, 35.1], [0.12, -14.2, 33.75], [-3.67, -4.97, 33.55], [-3.62, -8.02, 33.1], [-0.4, -0.69, 32.9], [-3.08, -6.19, 31.56], [0.13, -14.01, 31.36], [0.18, -1.9, 30.92], [-3.6, -7.83, 30.73], [-4.88, -7.64, 29.36], [-3.06, -6.02, 29.16], [-0.22, -12.86, 28.77], [0.18, -1.72, 28.56], [-2.47, -7.28, 27.13], [-4.89, -7.51, 27.01], [3.56, -6.7, 26.53], [-0.17, -12.76, 26.56]], "relaxed_positions_A": [[-0.0, -3.4, 7.17], [-1.87, -5.52, 6.78], [3.74, -8.82, 7.46], [0.0, -6.25, 8.99], [-1.87, -3.77, 9.44], [0.0, -1.32, 9.79], [-1.87, -6.35, 11.35], [0.0, -3.9, 11.75], [3.73, -9.04, 12.16], [0.0, -6.42, 13.61], [0.0, -2.1, 14.3], [-1.87, -4.31, 14.32], [0.0, -3.41, 16.87], [-1.87, -5.63, 16.89], [3.73, -8.89, 17.58], [0.0, -6.27, 19.04], [-1.87, -3.83, 19.44], [0.0, -1.38, 19.84], [-1.89, -6.26, 21.42], [0.03, -3.85, 21.76], [3.77, -8.94, 22.13], [-0.16, -6.4, 23.75], [0.14, -2.01, 24.14], [-1.81, -4.07, 24.39], [-1.87, -10.98, 7.17], [1.87, -5.52, 6.78], [-3.73, -8.82, 7.46], [3.73, -6.25, 8.99], [1.87, -3.77, 9.44], [-1.87, -8.9, 9.79], [1.87, -6.35, 11.35], [-1.87, -11.48, 11.75], [-3.73, -9.04, 12.16], [3.73, -6.42, 13.61], [-1.87, -9.68, 14.3], [1.87, -4.31, 14.32], [-1.87, -10.99, 16.87], [1.87, -5.63, 16.89], [-3.73, -8.89, 17.58], [3.73, -6.27, 19.04], [1.87, -3.83, 19.44], [-1.87, -8.95, 19.84], [1.82, -6.31, 21.46], [-1.88, -11.44, 21.8], [-3.67, -8.92, 22.11], [3.81, -6.38, 23.66], [-2.03, -9.81, 24.33], [1.8, -4.63, 24.65], [1.87, -10.98, 7.17], [0.0, -13.09, 6.78], [0.0, -8.82, 7.46], [-3.73, -6.25, 8.99], [-0.0, -11.35, 9.44], [1.87, -8.9, 9.79], [0.0, -13.93, 11.35], [1.87, -11.48, 11.75], [0.0, -9.04, 12.16], [-3.73, -6.42, 13.61], [1.87, -9.68, 14.3], [0.0, -11.89, 14.32], [1.87, -10.99, 16.87], [0.0, -13.21, 16.89], [0.0, -8.89, 17.58], [-3.73, -6.27, 19.04], [0.0, -11.41, 19.44], [1.87, -8.95, 19.84], [0.06, -13.86, 21.41], [1.85, -11.37, 21.78], [-0.07, -8.95, 22.18], [-3.7, -6.24, 23.77], [1.86, -9.49, 24.17], [0.03, -11.75, 24.6], [0.9, -7.42, 38.08], [1.35, -11.57, 37.98], [2.78, -8.87, 37.49], [0.38, -9.11, 37.46], [3.31, -7.05, 36.01], [0.92, -7.29, 35.79], [0.96, -10.35, 35.38], [2.77, -8.71, 35.16], [1.5, -8.53, 33.81], [3.32, -6.88, 33.61], [3.37, -9.93, 33.16], [0.98, -10.17, 32.97], [3.91, -8.1, 31.62], [1.52, -8.33, 31.43], [1.57, -11.38, 30.98], [3.38, -9.72, 30.78], [2.11, -9.55, 29.41], [3.91, -7.9, 29.22], [1.18, -7.15, 28.77], [1.59, -11.19, 28.59], [-1.14, -1.52, 27.21], [2.1, -9.41, 26.99], [-0.65, -8.64, 26.57], [1.26, -6.95, 26.48], [-1.9, -3.64, 38.08], [-1.45, -7.78, 37.98], [-0.02, -5.09, 37.49], [-2.42, -5.32, 37.46], [0.51, -3.26, 36.01], [-1.88, -3.5, 35.79], [-1.84, -6.56, 35.38], [-0.03, -4.92, 35.16], [-1.3, -4.74, 33.81], [0.52, -3.09, 33.61], [0.56, -6.14, 33.16], [-1.82, -6.38, 32.97], [1.1, -4.31, 31.62], [-1.28, -4.54, 31.43], [-1.22, -7.59, 30.97], [0.58, -5.95, 30.77], [-0.69, -5.76, 29.4], [1.13, -4.13, 29.22], [-1.64, -3.39, 28.82], [-1.2, -7.42, 28.58], [1.73, -5.31, 27.12], [-0.65, -5.62, 26.97], [-3.43, -4.94, 26.69], [-1.61, -3.26, 26.59], [-3.31, -9.32, 38.08], [2.75, -5.89, 37.98], [-1.42, -10.77, 37.49], [1.78, -3.42, 37.46], [-0.9, -8.94, 36.01], [-3.29, -9.18, 35.79], [2.36, -4.67, 35.38], [-1.43, -10.6, 35.16], [-2.7, -10.42, 33.81], [-0.88, -8.77, 33.61], [-0.84, -11.82, 33.16], [2.38, -4.49, 32.97], [-0.3, -9.99, 31.62], [-2.68, -10.23, 31.43], [2.97, -5.69, 30.98], [-0.82, -11.61, 30.78], [-2.09, -11.44, 29.42], [-0.27, -9.8, 29.19], [-3.03, -9.07, 28.85], [2.99, -5.5, 28.58], [0.34, -11.07, 27.17], [-2.08, -11.25, 27.03], [0.7, -2.9, 26.69], [-3.03, -8.85, 26.63], [-0.5, -13.11, 38.08], [-0.05, -2.1, 37.98], [-4.22, -6.98, 37.49], [4.58, -7.21, 37.46], [-3.7, -5.15, 36.01], [-0.48, -12.97, 35.79], [-0.44, -0.88, 35.38], [-4.23, -6.81, 35.16], [0.1, -14.21, 33.81], [-3.69, -4.98, 33.61], [-3.64, -8.03, 33.16], [-0.42, -0.7, 32.97], [-3.1, -6.2, 31.62], [0.12, -14.02, 31.43], [0.16, -1.91, 30.99], [-3.62, -7.84, 30.79], [-4.9, -7.65, 29.43], [-3.06, -6.02, 29.22], [-0.24, -12.86, 28.83], [0.17, -1.7, 28.62], [-2.47, -7.25, 27.19], [-4.89, -7.5, 27.09], [3.56, -6.69, 26.58], [-0.17, -12.76, 26.62]], "largest_force_eV_per_A": 0.025}, "run_times": ["structure search with the learned potential PET-MAD and D3 (168 atoms): 200 s on 16 vCPUs (AMD EPYC).", "r²SCAN+rVV10 relaxation of a slab in our DFT code, 3 runs (72 to 168 atoms): 47 to 660 s each on 16 vCPUs (Intel Xeon).", "r²SCAN+rVV10 single point of a slab in our DFT code (168 atoms): 270 s on 60 vCPUs (AMD EPYC).", "r²SCAN+rVV10 single point of a slab in our DFT code, 2 runs (72 to 96 atoms): 51 to 262 s each on 16 vCPUs (Intel Xeon)."]}